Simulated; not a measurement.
{"formula": "Ba2Mg3Ga", "space_group": "R-3m", "property": "optical response and colour of a metal", "method": {"name": "r²SCAN", "program": "dft", "known_error": "In our tests on 21 metals, its reflectance near 633 nm missed the measured one by 4 percentage points in the median, but by 19 to 28 in copper, TiN and AuAl₂, and in an earlier test by 38 in VN."}, "notes": ["The spectrum is that of independent particles, without local fields or spin–orbit coupling. The free electrons' damping isn't calculated, but taken as 0.1 eV. The transitions between bands are smeared by 0.1 eV, and their lifetimes, which would smooth peaks and dips, are left out.", "A reflectance is a flat surface's at normal incidence, and the colour is that of its mirror reflection in daylight. They and ε are means over polarisations. The film is free-standing and has that mean ε, and the sunlight is AM1.5G. The sphere is far smaller than the wavelength, and a value for a range is a mean over photon energy. The dip is the lowest clear local minimum from 390 to 750 nm, and its place is only rough.", "The lowest plasmon is taken as the first energy at which ε₁ rises through zero with an ε₂ under 2, or under 5 if that zero is sharp. The strongest peak of energy loss can lie far higher. Over 8 eV ε₁ often grazes zero, so the plasmon can be many eV wide, and another zero could have counted. Its energy hasn't been tested against measurement."], "values": {"unscreened_plasma_energy_of_free_electrons_eV": 3.38, "least_unscreened_plasma_energy_over_polarisations_eV": 3.22, "polarisation_of_plasmon_and_onset": "along c", "lowest_plasmon_eV": 9.41, "interband_onset_eV": null, "reflectance_percent": {"450 nm": 51, "550 nm": 59, "633 nm": 61, "650 nm": 61}, "permittivity_at_633_nm": {"ε1": -7.3, "ε2": 15}, "dip_in_reflectance": {"wavelength_nm": 430, "reflectance_percent": 49}, "interband_ε2": {"0.5 eV": 81, "0.75 eV": 65, "1 eV": 32, "1.25 eV": 19, "1.5 eV": 17, "2 eV": 14, "3 eV": 9.0, "5 eV": 2.6}, "plasmonic_quality_−ε1/ε2_at_633_nm": 0.49, "colour_CIELAB": {"L*": 81, "a*": 0, "b*": 7, "C*": 7}, "sunlight_absorbed_by_an_opaque_piece_percent": 36, "daylight_through_a_10_nm_film_percent": 35, "width_of_hyperbolic_range_eV": 0.0, "absorption_of_a_small_sphere_in_water_um2_per_um3": {"400 to 700 nm": 25, "700 to 1350 nm": 6.0}, "mean_interband_ε2_from_800_to_2500_nm": 40}, "structure": {"cell": {"a": 6.362, "c": 15.946}, "sites": [["Ba", "6c", 0, 0, 0.3707], ["Mg", "9d", 0.5, 0, 0.5], ["Ga", "3a", 0, 0, 0]], "relaxed_in": "r²SCAN", "starting_structure": "a calculated one from the Alexandria database"}, "ground_state": {"method": "r²SCAN", "program": "dft", "energy_above_hull_meV_per_atom": 66, "magnetic_order": "none"}, "notes_on_the_results": {"notes": ["The free electrons' plasma energy is 3.38 eV (3.2 across c and 3.7 along c). The plasmon is given for light polarised along c, where the crystal conducts best. With the transitions between bands, the lowest plasmon lies at 9.41 eV, where that polarisation's ε₁ rises through zero and ε₂, with the free electrons' part, is 0.28.", "For light polarised along c, the ε₂ of the transitions between bands is already over 1 at 0.3 eV, the lowest energy that is looked at, so no onset is given. A clear window, in which it stays under 1 just above the plasmon, is looked for only where the plasmon lies under 5 eV.", "The absorption of a small sphere of it in water has no strong, clear peak between 0.5 and 5 eV, but rises to 201 μm² per μm³ by 5 eV. The sphere's plasmon needs ε₁ near −3.5 and a small ε₂."]}, "run_times": {"this_property": ["r²SCAN single point with independent-particle optics (6 atoms, 7×7×7 k-mesh, 96 bands, k·p interpolation between the k-points): 34 s on 4 vCPUs (AMD EPYC)."]}}